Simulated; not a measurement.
{"formula": "Lu2SiO5", "space_group": "C2/c", "property": "surface energy and band edges", "of": {"face": "(0 0 1)", "termination": "Lu, with O at 0.83 Å beneath it as cut"}, "method": {"name": "r²SCAN on a slab, with HSE06 for the band edges that are marked so", "program": "dft", "known_error": "In our tests on ten faces, ionisation energies were on average 0.4 eV off in HSE06 and 0.8 in r²SCAN, and up to 1.1 and 1.7 too low (MgO), and seven faces' affinities 0.3 and 0.4 eV off on average, and up to 0.9 and 1.2; the surface energy is untested."}, "notes": ["The band edges are the crystal's own, and leave out the face's states in the gap.", "The cut isn't flat, but goes round some atoms.", "The cut breaks 21.1 Lu–O (2.23 to 2.62 Å) bonds per nm², for the two new faces together.", "The slab is bare and stoichiometric. A learned potential (PET-OMat) chose its cut and starting positions, from which r²SCAN relaxed it, with its middle held. A reconstruction may have been missed.", "The remaining notes are on the crystal's structure and ground state.", "The gap in r²SCAN is typically 20 to 30% too narrow, by our tests."], "caution": "Some of these results are doubtful; see the notes after them.", "values": {"surface_energy_J_per_m2": 1.62, "ionisation_energy_eV": 5.15, "electron_affinity_eV": 0.13, "ionisation_energy_hse06_eV": 6.01, "electron_affinity_hse06_eV": -0.25, "gap_at_face_eV": 3.61, "filled_surface_states_above_valence_top_eV": 0.31, "empty_surface_states_below_conduction_bottom_eV": 1.11, "tensile_surface_stress_averaged_over_directions_N_per_m": 0.5, "outer_atoms_move_out_from_slab_middle_A": {"Lu": -0.43}}, "structure": {"cell": {"a": 14.256, "b": 6.641, "c": 10.225, "beta": 122.16}, "sites": [["Lu", "8f", 0.0371, 0.2438, 0.4675], ["Lu", "8f", 0.1408, 0.1225, 0.8371], ["Si", "8f", 0.1823, 0.4076, 0.3067], ["O", "8f", 0.0177, 0.0969, 0.8976], ["O", "8f", 0.0889, 0.4918, 0.1367], ["O", "8f", 0.1203, 0.2108, 0.325], ["O", "8f", 0.2018, 0.1502, 0.6769], ["O", "8f", 0.202, 0.4281, 0.9367]], "relaxed_in": "r²SCAN", "starting_structure": "a measured one from the Crystallography Open Database", "slab": {"atoms": 96, "thickness_A": 26.0, "surface_cell": {"a": 6.64, "b": 7.86, "gamma": 115.0}}}, "ground_state": {"method": "r²SCAN", "program": "dft", "energy_above_hull_meV_per_atom": 0, "magnetic_order": "none"}, "notes_on_the_results": {"notes": ["Relaxing moves O atoms by up to 1.3 Å, so the values are of a face that has rearranged, and may no longer end as it was cut.", "The lowest of the face's empty states lies only 1.23 eV under the vacuum level, and so may reach well outside the face.", "Another cut of this face gives 1.48 J/m².", "The remaining notes are on the crystal's structure and ground state.", "An estimate puts this formula's other structure higher. It rests on a stored DFT result in the DFT code's r²SCAN."]}, "run_times": {"this_property": ["The learned potential PET-OMat, first guess at the structure, which DFT may not use (32 atoms): 8 s on 4 vCPUs (Intel Xeon).", "The learned potential PET-OMat, screening and relaxations of candidate slabs, 4 runs: from 2.6 min (at most 128 atoms, 1 face) to 13 min (at most 128 atoms, 13 faces) on 16 vCPUs, summing to 23 min.", "r²SCAN relaxation in a fixed cell, 8 runs (cell with vacuum): from 32 s (64 atoms, 9 k-points, 6 steps) to 2.4 min (160 atoms, 6 k-points, 6 steps) on 16 vCPUs, summing to 9.9 min.", "r²SCAN single point, 14 runs: from 11 s (32 atoms, 40 k-points) to 1.9 min (160 atoms, 8 k-points, cell with vacuum) on 16 vCPUs (AMD EPYC), summing to 9.1 min.", "r²SCAN single point (32 atoms, 36 k-points): 30 s on 4 vCPUs (AMD EPYC).", "r²SCAN single point with band energies, 4 runs (cell with vacuum): from 87 s (96 atoms, 12 k-points, bands at 20 k-points) to 3.7 min (160 atoms, 8 k-points, bands at 14 k-points) on 16 vCPUs (AMD EPYC), summing to 9.1 min.", "r²SCAN single point with band energies, 2 runs (32 atoms, bands at 1 k-point): 11 s (16 k-points) and 15 s (24 k-points) on 4 vCPUs (AMD EPYC).", "HSE06 single point (32 atoms, 16 k-points): 17 s on 16 vCPUs (AMD EPYC 9R45).", "HSE06 single point (96 atoms, 2 k-points, cell with vacuum): 59 min on 32 vCPUs (AMD EPYC).", "HSE06 single point, 3 runs (64 atoms, 4 k-points, cell with vacuum): 71 to 79 min each on 16 vCPUs (AMD EPYC), summing to 3.8 h.", "Together these used 106 vCPU-hours.", "These runs were for 4 cuts of its faces together."]}}